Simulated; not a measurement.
{"formula": "CoMnS4", "space_group": "P2_1/c", "property": "magnetic ground state among collinear orders", "method": {"name": "r²SCAN", "program": "dft", "known_error": "On metals of V to Ni other than oxides and halides in our tests, it told rightly whether a magnet has a net moment or is an antiferromagnet in 82 of 96, made strong magnets' net moments 14% too large on average, and gave moments to 13 of 22 that have no magnetic order. Its competing phases and elements may have used any of our builds. Put on one zero, their energies agreed within 0.13 meV per atom in nine of ten, but about one magnetic run in fifty ended in another state."}, "notes": ["The moments are spins alone, and a site's is that within a sphere whose radius is about 0.4 of its atom's shortest bond.", "A label such as S1 counts that element's sites, in the structure's order.", "The polarisation is averaged over about 0.1 eV.", "Without a U, r²SCAN can turn an insulating sulfide or selenide with moments into a metal, as r²SCAN did GaV₄S₈ in our tests, though most such metals had no gap in HSE06 either.", "r²SCAN can give a metal moments that are too large, or that the real one lacks, and can choose the wrong order."], "caution": "Some of these results are doubtful; see the notes after them.", "structure": {"cell": {"a": 6.461, "b": 4.56, "c": 6.512, "beta": 116.78}, "sites": [["Co", "2a", 0, 0, 0], ["Mn", "2d", 0.5, 0, 0.5], ["S", "4e", 0.1936, 0.1962, 0.8124], ["S", "4e", 0.3139, 0.691, 0.1915]], "relaxed_in": "r²SCAN", "starting_structure": "a calculated one from the Alexandria database"}, "values": {"magnetic_order": "ferrimagnetic", "kind_of_order_is_decided_in_this_method": true, "net_moment_μB_per_formula_unit": 0.0, "site_moments_μB": {"Co": 1.11, "Mn": -1.21, "S1": 0.03}, "spin_polarisation_at_fermi_level_percent": 100, "whole_band_gap_of_the_insulating_spin_eV": 1.44, "list_of_orders": [{"order": "the ground state's order (spins opposed in all of the Co–Mn pairs at 3.40 Å and all at 3.95 Å)", "energy_meV_per_magnetic_atom": -66}, {"order": "spins opposed in all of the Co–Mn pairs at 3.40 Å and half at 3.95 Å", "energy_meV_per_magnetic_atom": -14.6}, {"order": "spins opposed in none of the Co–Mn pairs at 3.40 Å and all at 3.95 Å (1.5 μB on Mn)", "energy_meV_per_magnetic_atom": -2.3}, {"order": "parallel spins", "energy_meV_per_magnetic_atom": 0}]}, "ground_state": {"method": "r²SCAN", "program": "dft", "energy_above_hull_meV_per_atom": 112}, "notes_on_the_results": {"notes": ["By their coarse meshes of k-points, the list's energies can be several meV off.", "Spins are opposed in all of the Co–Mn pairs at 3.40 Å and in all at 3.95 Å.", "This is the lowest state found from 14 collinear starts. The list's distances and energies, per Co or Mn atom, are from rougher runs with fewer k-points, on one structure close to the final one. With the two compared states relaxed and with the full k-points, this state lies 44 meV per Co or Mn atom below the state without moments. The list leaves out further states, from +15.9 up.", "It is a half-metal, with its gap in the spin of the negative moments."]}}